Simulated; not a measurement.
{"series": "adsorption of a growth species, as the crystal changes (reaction: As₂(g) → As₂*; face: (001)-c(4×4)β; cover: none)", "what_changes": "the crystal", "about": "These values are gathered from the members' own records, and the series may have further members that aren't given here. A pair of members is compared in the methods that have both. The methods disagree on it if two put it in opposite orders, each by more than any stated margin, and it's otherwise too close to tell if one is within that margin. Signs are counted likewise. A percentage is null where the mean size is within the margin. Agreement between methods doesn't show that they're right.", "quantities": [{"quantity": "the adsorption energy, in eV", "methods_and_checks": ["Plane-wave PAW DFT on slabs in the DFT code, with no zero-point terms. A learned potential proposed the structures, r²SCAN+rVV10 converged them, and any other method is a single point on those. This sort of step hasn't been checked against measurements. Where 17 of our saddles' energies from the gas were set against experiments, mostly for small molecules on silicon and metals, r²SCAN+rVV10 was off by 0.38 eV on average (70% of their mean size), and too low in 16. On the same structures the error was 0.30 eV (55%) in rev-vdW-DF2, 0.28 eV (51%) in RPBE. RPBE has no dispersion term, so can put a state that dispersion binds, as it does a large adsorbed molecule, far too high. The methods' agreement is therefore also counted without it."], "members": [{"member": "AlAs", "note": "Its own record lists a doubt. It opens a bond of the surface's as it binds.", "r²SCAN+rVV10": -1.95, "HSE06-D3(BJ)": -2.35, "rev-vdW-DF2": -1.69, "RPBE": -0.98, "ωB97M-V": -1.8}, {"member": "GaAs", "note": "Its own record lists a doubt. It opens a bond of the surface's as it binds.", "r²SCAN+rVV10": -1.93, "HSE06-D3(BJ)": -2.34, "rev-vdW-DF2": -1.62, "RPBE": -0.91, "ωB97M-V": -1.8}], "agreement": {"margin": 0.03, "all methods but RPBE": {"on_each_member's_sign": {"agree": 2, "disagree": 0}, "on_each_pair's_order": {"agree": 0, "disagree": 0, "too_close_to_tell": 1}}, "all methods": {"on_each_member's_sign": {"agree": 2, "disagree": 0}, "on_each_pair's_order": {"agree": 0, "disagree": 0, "too_close_to_tell": 1}}, "HSE06-D3(BJ) against r²SCAN+rVV10": {"on_each_member's_sign": {"agree": 2, "disagree": 0}, "on_each_pair's_order": {"agree": 0, "disagree": 0, "too_close_to_tell": 1}, "mean_difference": -0.405, "mean_absolute_difference_as_percent_of_the_mean_size": 20.9, "mean_absolute_difference_in_changes_between_members_as_percent_of_their_mean_size": null}, "rev-vdW-DF2 against r²SCAN+rVV10": {"on_each_member's_sign": {"agree": 2, "disagree": 0}, "on_each_pair's_order": {"agree": 0, "disagree": 0, "too_close_to_tell": 1}, "mean_difference": 0.285, "mean_absolute_difference_as_percent_of_the_mean_size": 14.7, "mean_absolute_difference_in_changes_between_members_as_percent_of_their_mean_size": null}, "ωB97M-V against r²SCAN+rVV10": {"on_each_member's_sign": {"agree": 2, "disagree": 0}, "on_each_pair's_order": {"agree": 0, "disagree": 0, "too_close_to_tell": 1}, "mean_difference": 0.14, "mean_absolute_difference_as_percent_of_the_mean_size": 7.2, "mean_absolute_difference_in_changes_between_members_as_percent_of_their_mean_size": null}, "RPBE against r²SCAN+rVV10": {"on_each_member's_sign": {"agree": 2, "disagree": 0}, "on_each_pair's_order": {"agree": 0, "disagree": 0, "too_close_to_tell": 1}, "mean_difference": 0.995, "mean_absolute_difference_as_percent_of_the_mean_size": 51.3, "mean_absolute_difference_in_changes_between_members_as_percent_of_their_mean_size": null}}}]}